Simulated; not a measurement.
{"formula": "Ag4Bi2O5", "space_group": "Pnna", "property": "large polarons", "method": {"name": "r²SCAN, by Fröhlich's model and Feynman's solution of it, from the band masses, the Born charges and the vibrations at Γ", "program": "dft", "known_error": "In our tests on six simple semiconductors and halides, the electrons' coupling lay within 20% of the value that follows from measurements in five (listed by Devreese, arXiv:cond-mat/0004497) and was half of it in CuCl (whose measured phonon we took from memory), and holes, edges of d or f bands and compounds of Pb, Bi or Po weren't tested."}, "notes": ["Spin–orbit coupling is left out. Where an edge is made of the levels of Bi, other than s levels, it can change that carrier's mass severalfold, and the other values change with the mass.", "Masses are in electron masses, at the polar phonons' energy from each band edge, and α is the Fröhlich coupling. The model leaves out short-range forces, which can trap a carrier whatever its α.", "Here k is in the reciprocal vectors of the cell that is given.", "The remaining notes are on the crystal's structure and ground state.", "r²SCAN puts Cu's and Ag's filled d levels too high, so such a compound's gap is typically 0.8 to 1.5 eV too narrow, and can close."], "structure": {"cell": {"a": 14.286, "b": 5.836, "c": 8.73}, "sites": [["Ag", "4c", 0.25, 0, 0.0632], ["Ag", "4d", 0.748, 0.25, 0.25], ["Ag", "8e", 0.0795, 0.511, 0.6427], ["Bi", "8e", 0.1114, 0.5039, 0.0845], ["O", "4c", 0.25, 0, 0.563], ["O", "8e", 0.0444, 0.0536, 0.6271], ["O", "8e", 0.115, 0.6359, 0.4185]], "relaxed_in": "r²SCAN", "starting_structure": "a measured one from the Crystallography Open Database"}, "values": {"electron_frohlich_coupling": 2.1, "electron_polaron_binding_meV": 82, "electron_polaron_mass_m_e": 2.2, "hole_frohlich_coupling": null, "hole_polaron_binding_meV": null, "hole_polaron_mass_m_e": null, "mean_longitudinal_polar_phonon_meV": 37}, "ground_state": {"method": "r²SCAN", "program": "dft", "energy_above_hull_meV_per_atom": 6, "magnetic_order": "none"}, "notes_on_the_results": {"notes": ["ε∞ is 6.41 and ε₀ is 15.1, and 1/ε∞ − 1/ε₀, as a mean over directions, is 0.0869. The longitudinal polar modes that screen most lie between 11 and 72 meV. One mean stands for them only roughly.", "Electrons, at a point near k = (0.5, 0.36, 0.5): the conductivity mass is 1.4, and α uses ⟨√m⟩² = 1.5. Summed over the polar modes, α is 2.10, and with a mean phonon of 38 meV the length √(ħ/2mω) is 8.3 Å. The polaron is bound by 81.7 meV, and its mass is 2.2. With the band's anisotropy, the coupling is taken to add to the polaron's mass as α = 2.44 would in a round band. By direction and band, the masses run from about 0.73 to 2.3 or more, so one mass stands for them only roughly.", "Holes, at the zone-boundary point k = (0, 0.5, 0.5): the conductivity mass is 1.8, and α uses ⟨√m⟩² = 1.8, over 2 bands. Summed over the polar modes, α is 2.38, and with a mean phonon of 36 meV the length √(ħ/2mω) is 7.6 Å. The polaron is bound by 89.6 meV, and its mass is 2.9. The bands' mixing, which is left out, would make the polaron heavier. None of these numbers for the holes counts as a value, since in r²SCAN another valley at a point near k = (0, 0.32, 0), or a flat stretch of the band, lies within 0.05 eV of their edge, and the model leaves that out."]}, "run_times": {"this_property": ["r²SCAN DFPT Γ-point phonons, permittivity and Born charges with their ground state (44 atoms, 24 k-points, further k-points of its own for the field's response): 14 min on 16 vCPUs (AMD EPYC).", "r²SCAN single point with band energies, 4 runs (44 atoms, 12 k-points): from 23 s (bands at 12 k-points) to 71 s (bands at 99 k-points) on 16 vCPUs (AMD EPYC), summing to 3.1 min.", "r²SCAN single point with band energies (44 atoms, 12 k-points, bands at 1 k-point): 32 s on 4 vCPUs (AMD EPYC).", "Together these used 4.5 vCPU-hours."]}}